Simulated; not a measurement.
{"formula": "La3IrSi2", "space_group": "Pnma", "property": "Bader charges", "method": {"name": "r²SCAN, with Bader's analysis of the density", "program": "our DFT code", "known_error": "In our tests on over 100 crystals, our DFT code's and VASP's mean charges of an element differed by 0.01 e in the median, and by about 0.3 e at most, in perchlorates, where our DFT code's match a calculation with all the electrons."}, "notes": ["Sites are numbered by element in the order of the structure's list, and are given only where an element's atoms differ by 0.05 e or more.", "A Bader charge is not an oxidation state: in a salt it's usually smaller, and in an alloy it also counts how the atoms share the space.", "Our own script averages the atoms' charges, and gives any maximum of the density on a bond between two like atoms of a non-metal or metalloid to those atoms.", "Electrons between the atoms, as in an electride, count as an atom's unless the density has a maximum there.", "The values leave out spin–orbit coupling."], "structure": {"cell": {"a": 12.2, "b": 4.387, "c": 11.731}, "sites": [["La", "4c", 0.0588, 0.25, 0.1222], ["La", "4c", 0.2162, 0.25, 0.7996], ["La", "4c", 0.3829, 0.25, 0.0556], ["Ir", "4c", 0.1275, 0.25, 0.3594], ["Si", "4c", 0.2974, 0.25, 0.4907], ["Si", "4c", 0.4717, 0.25, 0.8143]], "relaxed_in": "r²SCAN", "starting_structure": "a calculated one from the Alexandria database"}, "values": {"mean_charges_e": {"La": 1.35, "Ir": -1.63, "Si": -1.21}, "charges_of_unlike_sites_e": {"Si1": -1.48, "Si2": -0.94}, "mean_basin_volumes_Å3": {"La": 24.7, "Ir": 26.1, "Si": 28.4}}, "ground_state": {"method": "r²SCAN", "program": "our DFT code", "energy_above_hull_meV_per_atom": 21, "magnetic_order": "none"}, "run_times": {"this_property": ["Our DFT code, r²SCAN single point with Bader charges (24 atoms, 144 k-points): 30 s on 16 vCPUs (AMD EPYC)."]}}